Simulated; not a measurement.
{"material": "amorphous In₄₉W₁₉Sn₁₈Zn₁₄ oxide", "nominal_atomic_percent": {"In": 17.47, "O": 64.35, "Sn": 6.42, "W": 6.77, "Zn": 4.99}, "how_its_cells_were_made": "The learned potential PET-MAD-S 1.6 cooled 6 melts of about 103 atoms (starting temperature 3100 to 3500 K) at 68 to 76 K/ps, with its pressure corrected to DFT's, to 45% of their starting temperature, and then to 300 K in a few ps. VASP, in r²SCAN+rVV10 without spin, then relaxed each glass's atoms and volume at 0 K. Springs kept the hot anions from pairing. So fast a quench leaves more disorder than a real glass has, and the composition may really crystallise or unmix.", "cell": "Number 2 of 6. One cell's values scatter about the glass's.", "atoms_in_the_cell": {"In": 18, "O": 67, "Sn": 7, "W": 7, "Zn": 5}, "structure": {"method": "A learned potential's quench, last relaxed in r²SCAN+rVV10 by our DFT code.", "cubic_cell_side_angstrom": 11.053, "positions_angstrom": {"In": [[0.02, 7.86, 8.11], [3.75, 0.91, 10.16], [1.0, 4.35, 2.93], [6.46, 0.4, 2.64], [5.1, 6.02, 7.62], [3.26, 9.99, 3.94], [7.39, 7.81, 2.42], [3.78, 4.33, 10.88], [5.47, 8.84, 6.21], [1.06, 0.4, 0.84], [9.09, 2.33, 3.55], [7.09, 4.21, 1.96], [7.02, 5.89, 5.01], [9.03, 5.24, 9.11], [3.07, 3.42, 5.6], [9.21, 2.06, 0.28], [6.73, 2.58, 9.11], [10.75, 5.05, 6.07]], "O": [[9.71, 3.23, 5.55], [9.7, 6.26, 7.37], [0.48, 1.53, 6.25], [2.56, 2.02, 3.91], [1.83, 4.45, 9.99], [9.96, 8.88, 5.3], [5.78, 6.77, 3.49], [10.08, 3.73, 10.08], [1.49, 4.57, 5.0], [7.45, 4.01, 4.07], [1.91, 10.68, 5.38], [2.98, 6.33, 0.53], [4.91, 5.57, 9.57], [6.56, 7.14, 6.61], [4.8, 10.5, 5.34], [1.81, 7.42, 9.33], [4.74, 3.06, 4.39], [10.18, 11.02, 0.2], [4.44, 0.41, 2.94], [5.76, 7.67, 0.81], [0.52, 5.47, 1.29], [1.93, 1.73, 9.07], [8.0, 1.15, 9.9], [0.25, 3.69, 7.77], [5.27, 5.11, 1.19], [6.58, 9.45, 9.19], [7.33, 1.28, 4.52], [8.42, 7.13, 4.16], [7.56, 6.75, 9.23], [3.57, 5.52, 6.17], [1.34, 9.7, 7.93], [2.85, 5.98, 3.44], [3.29, 1.86, 6.81], [10.51, 5.79, 4.05], [3.02, 3.8, 1.97], [6.21, 1.87, 7.19], [7.36, 4.18, 10.35], [3.72, 8.63, 2.41], [2.32, 10.39, 10.59], [7.83, 6.09, 1.27], [4.75, 2.68, 9.94], [8.29, 0.9, 1.92], [1.15, 6.82, 6.46], [0.5, 2.28, 0.19], [7.57, 9.31, 0.79], [5.48, 11.04, 0.27], [10.52, 1.47, 8.72], [7.36, 9.71, 3.51], [9.88, 0.32, 4.1], [8.92, 0.75, 6.67], [8.97, 3.44, 1.8], [3.05, 1.48, 1.06], [7.36, 9.65, 6.56], [8.56, 3.31, 7.91], [5.61, 2.53, 2.02], [6.23, 4.55, 6.48], [3.54, 8.04, 5.15], [9.86, 8.52, 2.44], [10.66, 6.49, 10.0], [9.53, 9.13, 8.55], [1.45, 10.71, 2.73], [4.25, 8.8, 10.44], [0.13, 2.45, 3.16], [3.77, 10.83, 8.3], [0.99, 8.17, 0.81], [4.26, 8.0, 7.71], [1.08, 7.76, 4.09]], "Sn": [[2.99, 8.98, 8.87], [6.43, 2.85, 5.45], [6.52, 6.02, 10.75], [8.43, 10.42, 5.13], [1.9, 0.48, 7.29], [0.78, 0.86, 4.25], [4.28, 6.7, 2.14]], "W": [[0.7, 3.08, 9.55], [3.85, 2.23, 2.57], [6.0, 9.39, 10.82], [2.44, 6.66, 5.15], [1.09, 6.61, 0.02], [9.81, 2.19, 7.15], [10.28, 7.69, 3.96]], "Zn": [[4.83, 0.64, 6.81], [2.8, 9.1, 0.87], [7.91, 8.26, 7.94], [9.18, 10.22, 1.64], [9.31, 10.78, 9.42]]}}, "density": {"method": "The volume that VASP's r²SCAN+rVV10 gave after the learned potential's quench.", "known_error": "It was 4% from the measured density (root mean square) in 45 oxide glasses and dense films.", "g_per_cm3": 6.87}, "thermal_conductivity": {"method": "Calculated by the harmonic theory of Allen and Feldman, in r²SCAN+rVV10 without spin, by our plane-wave PAW DFT code. That relaxed the cell's atoms again at its volume, to 0.003 eV/Å, and found its force constants by perturbation theory, at 500 eV and Γ. They were interpolated to 4×4×4 wavevectors, with the long-ranged forces of the Born charges. A mode's diffusivity sums its couplings to the others by the heat flux, and we gave that sum's delta function a Gaussian's standard deviation of 0.97 meV, which is four spacings of the lower half of the modes. The modes have Bose–Einstein statistics, and the structure is frozen at every temperature. Anharmonicity, the long free paths of sound waves, any electrons' heat and a film's interfaces are left out.", "known_error": "It usually reads low, and it failed its check on films. For about 55 bulk oxide glasses at room temperature, it gave a median 0.8 of the measured value, and 0.65 to 1.1 for eight in ten. About a quarter of those were measured as diffusivities, which we multiplied by our own heat capacities. For 19 oxide and nitride films the median was 0.8 too, but that range was 0.5 to 1.6, and it predicted the changes between one laboratory's films no better than assuming none. In–Zn and In–Ga–Zn oxides read 0.45 to 0.75, and no oxide of Hf or Zr could be checked. Other temperatures are nearly unchecked, and the cold values can be much lower still, as Si₃N₄'s was at 100 K.", "at_300_k_w_per_m_k": 0.702, "along_x_y_and_z_at_300_k_w_per_m_k": [0.714, 0.692, 0.698], "by_temperature_w_per_m_k": {"100 K": 0.398, "150 K": 0.518, "200 K": 0.6, "250 K": 0.659, "300 K": 0.702, "400 K": 0.754, "500 K": 0.784, "600 K": 0.801}}, "dielectric_response": {"method": "Perturbation theory in r²SCAN+rVV10 by our DFT code, on a shifted 2×2×2 mesh, with the ions' part from the harmonic modes at Γ. One soft mode can dominate that part in a cell.", "known_error": "These weren't themselves checked against measurements. In 356 oxide cells both constants were a median 2% above those of a method in VASP, whose static constant erred by about 25% against measured oxides. That one was 1.6 to 1.8 times too high for five of nine films with much La or Zr, and only 0.4 to 0.6 of the four highest measured constants, those of Nb₂O₅, SrTa₂O₆, LaLuO₃ and a bismuth borate.", "electronic_dielectric_constant": 4.4, "static_dielectric_constant": 17.2, "mean_born_charges_e": {"In": 3.44, "O": -2.16, "Sn": 4.23, "W": 6.01, "Zn": 2.29}}, "run_times": ["r²SCAN+rVV10 relaxation, perturbation theory with a field and Allen–Feldman sums in our DFT code (104 atoms): 697 s on 16 vCPUs (AMD EPYC)."]}